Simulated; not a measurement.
{"formula": "Li2Lu3Ge3", "space_group": "Cmcm", "property": "orbital make-up of the electronic states", "method": {"name": "r²SCAN, with Löwdin's projections of the states", "program": "our DFT code", "known_error": "In our tests on 61 crystals, our DFT code and VASP agreed within 0.05 eV on a centre and 1 point on a share nine times in ten, but another choice of orbitals often changes a share by 10 to 60% of itself, and typically moves a centre by 0.1 eV, or by 0.3 for an early metal's d and 0.7 for a metal's p."}, "notes": ["Our DFT code projects the states on free atoms' orbitals, made orthogonal by Löwdin's method, and our own script averages over energy, so counts and shares are approximate.", "A shell's centre is the mean energy of the middle 80% of its filled states, over all its element's atoms, and its marks are the means around their 10% and 90% points. Its count includes its share of the bonds, so a formally empty shell has one too.", "Energies are from the Fermi level, and states are counted down to −12 eV, or −17 for Lu 5d, Ge 4s and Ge 4p. A shell may have gaps between its marks, so its centre is a mean and needn't be a level. Weight in a distant band can pull a mark far out, and the centre too.", "Densities of states are of both spins, and are converged to about 5%, except beside narrow peaks and in dips. Those at the Fermi level are averaged over about 0.1 eV, so beside a steep edge they take in its tail.", "The rest of the states lies in shells that aren't named, such as most elements' outer s, or in no orbital, as between the atoms. Most metals' empty p shells aren't projected on, so their neighbours' counts and shares take in part of that weight.", "The d shell of Lu is wide enough to take in part of the neighbours' states, so its weight in the filled states and at the Fermi level can be too high.", "r²SCAN puts Lu's filled 4f levels too high, so their centre is too shallow.", "These states are calculated without spin–orbit coupling, which would split Lu 4f.", "The remaining notes are on the crystal's structure and ground state.", "r²SCAN can give a metal moments that are too large, or that the real one lacks, and can choose the wrong order."], "caution": "The crystal's structure or ground state is in some doubt; see the notes after the results.", "values": {"filled_shells": {"Lu 5d": {"electrons_per_atom": 2.1, "centre_eV": -2.49, "lower_mark_eV": -7.8, "upper_mark_eV": -0.6}, "Lu 4f": {"electrons_per_atom": 14.0, "centre_eV": -5.25, "lower_mark_eV": -5.3, "upper_mark_eV": -5.2}, "Ge 4s": {"electrons_per_atom": 1.3, "centre_eV": -8.65, "lower_mark_eV": -10.3, "upper_mark_eV": -5.7}, "Ge 4p": {"electrons_per_atom": 3.3, "centre_eV": -2.45, "lower_mark_eV": -4.7, "upper_mark_eV": -1.0}}, "states_at_the_fermi_level_per_eV_per_atom": 0.24, "mean_states_per_eV_per_atom_in_ranges_from_the_fermi_level": {"−1.5 to 0 eV": 0.41, "−0.3 to 0 eV": 0.18, "0 to 0.3 eV": 0.44, "0 to 1.5 eV": 0.42}, "shares_at_the_fermi_level_percent": {"Lu 5d": 58, "Ge 4p": 29, "Ge 4s": 2, "the rest": 11}, "states_at_the_fermi_level_per_eV_per_atom_of_its_element": {"Lu 5d": 0.38, "Lu 4f": 0.001, "Ge 4s": 0.011, "Ge 4p": 0.19}}, "structure": {"cell": {"a": 4.115, "b": 11.046, "c": 13.795}, "sites": [["Li", "8f", 0, 0.2211, 0.0792], ["Lu", "4c", 0, 0.6389, 0.25], ["Lu", "8f", 0, 0.0712, 0.6173], ["Ge", "4c", 0, 0.3322, 0.25], ["Ge", "8f", 0, 0.4004, 0.5451]], "relaxed_in": "r²SCAN", "starting_structure": "a calculated one from the Materials Project"}, "ground_state": {"method": "r²SCAN", "program": "our DFT code", "energy_above_hull_meV_per_atom": 90, "magnetic_order": "ferromagnetic", "kind_of_order_is_decided_in_this_method": false}, "notes_on_the_results": {"notes": ["Within 1.5 eV of the Fermi level the density of states, per eV and atom and averaged over about 0.1 eV, is highest (0.73) at the lower end of that range. Within 1.5 eV of the Fermi level it is lowest (0.17) at −0.25 eV.", "The remaining notes are on the crystal's structure and ground state.", "The magnetic order is undecided, since a rougher run with opposed spins, which are slight within the atomic spheres, ended near or below parallel spins and wasn't followed up."]}, "run_times": {"this_property": ["Our DFT code, r²SCAN single point with density of states (16 atoms, 243 k-points, 1,445-point k-mesh for the density of states, spin-polarised): 3.0 min on 16 vCPUs (AMD EPYC)."]}}